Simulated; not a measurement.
{"formula": "Sr2InTaO6", "space_group": "I4/m", "property": "point defect", "of": {"defect": "Ta on In's site"}, "method": {"name": "r²SCAN supercell at one k-point, searched from several starting structures in PBEsol, corrected for its size, and set against HSE06's band edges", "program": "VASP 6.6.1, with our DFT code for the band edges and the permittivity, and pydefect 0.10.1 for the correction"}, "notes": ["Charges from +2 to −4 were calculated, in a supercell of 60 atoms whose images lie 9.9 Å apart. There, at one mean-value k-point, away from Γ, VASP relaxed 27 defect structures with PBEsol, and then, with r²SCAN, the best at each charge that the defect held. A relaxation stops, often at its first step in the second functional, once it is predicted to gain under 4 meV more in the first or 8 meV in the second, and that gain is counted. One that runs out of steps may have up to 50 meV left. The size correction (after Kumagai and Oba) uses a static permittivity of 20 to 28 by axis.", "The band edges are HSE06's, by our DFT code, 5.9 eV apart. Aligned by the mean electrostatic potential, HSE06's valence-band top lies 0.75 eV below r²SCAN's, and its conduction-band bottom 0.31 eV above r²SCAN's, whose gap is 4.84 eV with the supercell's settings. These values leave out spin–orbit coupling, which narrows the ground state's gap by 0.04 eV. Unless it is said below, a deep level stays put while those edges move, so its depth changes by that edge's shift.", "Each charge's spin was chosen at a k-point that splits degenerate levels, and in PBEsol unless another came close there, so a higher one may be the true one. Only the nearest neighbours are listed, so longer bonds may be left out.", "The remaining notes are on the crystal's structure and ground state.", "A real form can lie above another if it is made at high pressure or temperature. DFT can also misrank two forms, as r²SCAN puts rutile above anatase, and hcp Co above bcc.", "In a wide-gap oxide of Ti, V, Nb, Ta, Mo or W, the gap in r²SCAN is typically 0 to 15% below the measured edge of absorption, by our tests."], "caution": "Some of these results are doubtful; see the notes after them.", "values": {"stable_charges": null, "transition_levels": null, "formation_energy_with_fermi_level_at_valence_band_top_eV": null, "formation_energy_with_fermi_level_in_mid_gap_eV": null}, "structure": {"cell": {"a": 5.707, "c": 8.248}, "sites": [["Sr", "4d", 0, 0.5, 0.25], ["In", "2a", 0, 0, 0], ["Ta", "2b", 0, 0, 0.5], ["O", "4e", 0, 0, 0.2596], ["O", "8h", 0.2063, 0.3144, 0]], "relaxed_in": "r²SCAN", "starting_structure": "a calculated one from the Materials Project"}, "ground_state": {"method": "r²SCAN", "program": "our DFT code", "energy_above_hull_meV_per_atom": 7, "magnetic_order": "none"}, "notes_on_the_results": {"notes": ["The perfect crystal gains by a distortion that a defect or a carrier set off in another calculation, so it is probably unstable at 0 K, and these numbers are for the undistorted form.", "The defect's levels aren't settled, since at a charge of −4 the whole cell rearranged. Started from the same rearrangement, the perfect supercell gains nothing that matters in PBEsol, so the rearrangement is the defect's own, and reaches too far for this cell.", "The study goes on without counting those runs of the defect, so none of the numbers below is settled. That leaves no calculated state at a charge of −4, though one there may be stable. It may lie far lower, so any formation energy below may be far too high, and any charge beyond those that were calculated is a guess. As the Fermi level rises through the gap, the defect's charge goes from +2 to +1, then 0, then −1, then −2, then −3. (+2/+1) lies 4.90 eV above the valence-band top and 1.00 eV below the conduction-band bottom. (+1/0) lies 4.99 eV above the valence-band top and 0.91 eV below the conduction-band bottom. (0/−1) lies 5.23 eV above the valence-band top and 0.67 eV below the conduction-band bottom. (−1/−2) lies 5.66 eV above the valence-band top and 0.24 eV below the conduction-band bottom. (−2/−3) lies 5.75 eV above the valence-band top and 0.15 eV below the conduction-band bottom.", "At a charge of +2, it has 6 O at 2.00 Å, where In had 6 O at 2.14 Å. At a charge of +1, with one unpaired electron and 62% of the atoms' spin on one Ta, it has 6 O at 2.00 to 2.07 Å, where In had 6 O at 2.14 Å. At a charge of 0, with two unpaired electrons and 55% of the atoms' spin on one Ta, it has 6 O at 2.06 to 2.11 Å, where In had 6 O at 2.14 Å. At a charge of −1, with three unpaired electrons and 49% of the atoms' spin on one Ta, it has 6 O at 2.10 Å, where In had 6 O at 2.14 Å. At a charge of −2, with two unpaired electrons and 53% of the atoms' spin on one Ta, it has 6 O at 2.09 Å, where In had 6 O at 2.14 Å.", "Formation energy, not settled: −1.11 eV with the Fermi level in mid-gap (−7.01 eV at the valence-band top and 1.82 eV at the conduction-band bottom), under the conditions of growth that favour the defect most, with chemical potentials, counted from the elements at 0 K, of −3.76 eV for Ta and 0.00 eV for In, in equilibrium with elemental In and solid Sr₅Ta₄O₁₅ from the Materials Project. Under the conditions that favour it least, it costs 3.18 eV more. Where the energy is below zero, the defect would form until it had moved the Fermi level.", "At a charge of +1 the defect can capture a hole from the valence-band top, which frees 4.90 eV. Its luminescence isn't settled, since its levels aren't, so these numbers are only for information. The atoms then move, by 1.3 amu^½ Å in mass-weighted distance, and give 0.95 eV to phonons, so the emission peaks at 3.95 eV. Of that relaxation, 0.52 eV is the correction for the cell's size, mostly for the ions' polarisation beyond it. The motion and its forces are only those within the cell. By the forces that set off that motion, the phonons' mean energy is 84 meV, and so the Huang–Rhys factor is 11. That makes the band 0.66 eV wide at half its height in the cold, and 0.69 eV at 300 K. The two states' parabolas cross 4.1 eV up, which is the classical barrier to capture without light. Any error in HSE06's gap passes into these energies.", "At a charge of −4 at least one starting structure didn't settle, or rearranged the whole cell, and is left out. Where Ta has a partly filled d or f shell, its levels are less sure, since r²SCAN misplaces such a shell. That near the conduction-band bottom, and at so high a charge, (−1/−2) and (−2/−3) may not lie in the gap at all, given the error of the correction for the cell's size.", "These further numbers aren't settled. A state at a charge of −4 isn't counted, since the whole cell rearranged. If it is counted, then by r²SCAN's own states, at +2, +1, 0, −1, −2, −3 and −4, (0/−4) lies 0.78 eV below the conduction-band bottom.", "The remaining notes are on the crystal's structure and ground state.", "The crystal lies 7 meV per atom above another structure of this formula, a measured one (COD 1544359) in space group P2_1/c."], "on_the_method": {"known_error": "This sort of defect wasn't checked systematically, but donors' levels deeper than 0.1 eV were 0.4 eV from measured ones on average, and anion vacancies' 0.6 eV; formation energies were 0.5 eV off for Schottky and Frenkel pairs, nearly all in halides, and a like calculation of neutral oxygen vacancies was 0.8 eV off."}}, "run_times": {"this_property": ["Our DFT code, HSE06 single point with band energies (10 atoms, 4×4×4 k-mesh, bands at 3 k-points): 43 s on 16 vCPUs (AMD EPYC).", "Our DFT code, r²SCAN single point with band energies (10 atoms, 5×5×5 k-mesh, bands at 4 k-points): 7 s on 4 vCPUs (AMD EPYC).", "Our DFT code, r²SCAN DFPT Γ-point phonons, permittivity and Born charges with their ground state (10 atoms, 4×4×4 k-mesh, further k-points of its own for the field's response): 16 s on 16 vCPUs (AMD EPYC).", "pydefect, finite-size charge corrections, 29 runs: 2 to 3 s each on 4 vCPUs, summing to 81 s.", "Its runs, timed or not, include those on the perfect crystal, and any on an element, but not those behind its hull of competing phases."]}}